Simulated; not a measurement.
{"formula": "LiYOSe", "space_group": "P4/nmm", "property": "refractive index and optical absorption", "method": {"name": "r²SCAN by independent particles, moved to HSE06's gap, without excitons, local fields, phonons or spin–orbit coupling", "program": "dft", "known_error": "In our tests on 54 crystals with direct gaps over 1.2 eV, it missed the refractive index measured below the gap by 3% on average, while Abbe numbers were about a quarter too high, and absorption near the edge was often only half the measured."}, "notes": ["The onsets share the error of HSE06's gap. In our tests on 150 semiconductors to which it gave 1 to 4 eV, HSE06 missed the measured gap by 0.3 eV on average, and was up to about 1 eV too narrow in ionic ones.", "The remaining notes are on the crystal's structure and ground state.", "The gap in r²SCAN is typically 20 to 30% too narrow, by our tests."], "caution": "Some of these results are doubtful; see the notes after them.", "structure": {"origin_choice": 2, "cell": {"a": 3.901, "c": 8.893}, "sites": [["Li", "2a", 0.75, 0.25, 0], ["Y", "2c", 0.25, 0.25, 0.3768], ["O", "2b", 0.75, 0.25, 0.5], ["Se", "2c", 0.25, 0.25, 0.8202]], "relaxed_in": "r²SCAN", "starting_structure": "a calculated one, made by putting other elements into a structure from the Materials Project or the Crystallography Open Database and relaxing it with the learned potential PET-OMat"}, "values": {"refractive_index_at_long_wavelengths": 2.24, "electronic_permittivity": 5.02, "refractive_index_at_589_nm": 2.33, "refractive_index_at_589_nm_by_polarisation": {"across c": 2.37, "along c": 2.25}, "birefringence_at_long_wavelengths": 0.099, "birefringence_at_589_nm": 0.117, "abbe_number": 20, "onset_of_direct_absorption_at_1_per_μm_eV": 4.35, "onset_above_band_gap_eV": 0.82, "onset_of_direct_absorption_at_10_per_μm_eV": 4.48, "direct_absorption_at_589_nm_per_μm": 0, "efficiency_of_an_ideal_solar_cell_0.5_μm_thick_by_direct_absorption_percent": 0.0}, "ground_state": {"method": "r²SCAN", "program": "dft", "energy_above_hull_meV_per_atom": 23, "magnetic_order": "none"}, "notes_on_the_results": {"notes": ["Every transition is moved up by 0.34 eV, which makes the least direct gap 3.58 eV, as in HSE06. The band gap in HSE06 is 3.54 eV, and without phonons nothing is absorbed between the two.", "The transition across r²SCAN's least direct gap, at Γ, is forbidden or nearly so: its Kane energy 2|p|²/m is under 0.01 eV. The first transition at that point whose mean Kane energy is 1 eV or more lies 0.77 eV higher.", "Direct absorption that is under 1 per μm, but can still matter in a thick piece, begins at the least direct gap of 3.58 eV.", "Some polarisation reaches 1 per μm at 4.35 eV, and at 4.61 eV all of them do, a spread of 0.26 eV. By axis, it is first reached at 4.35 eV across c and 4.61 eV along c.", "Up to 11 eV, the mean ε₂, smoothed by 0.1 eV, has peaks of 8.4 at 5.3 eV, 7.4 at 6.3 eV and 8.8 at 7.5 eV.", "Spin–orbit coupling, which is left out, narrows the band gap by 0.09 eV, and may move the onsets by as much."]}, "run_times": {"this_property": ["HSE06 single point with band energies (8 atoms, 75 k-points, bands at 6 k-points): 16 s on 16 vCPUs (Intel Xeon).", "r²SCAN single point with independent-particle optics (8 atoms, 128 k-points, 74 bands, k·p interpolation between the k-points): 48 s on 4 vCPUs (Intel Xeon).", "r²SCAN single point with independent-particle optics (8 atoms, 128 k-points, 1 k-point for the optics, 25 empty bands): 14 s on 4 vCPUs (Intel Xeon).", "Together these used 8.4 vCPU-minutes."]}}